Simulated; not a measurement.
{"formula": "MgNb2S4", "space_group": "Pnnm", "property": "relaxed structure and formation energy", "method": {"name": "r²SCAN", "program": "dft", "known_error": "On compounds other than oxides and halides in our tests, it missed measured formation enthalpies by 0.06 eV per atom and volumes by 1.6% on average. Its competing phases and elements may have used any of our builds. Put on one zero, their energies agreed within 0.13 meV per atom in nine of ten, but about one magnetic run in fifty ended in another state."}, "notes": ["A learned potential took the relaxation's first steps, and DFT finished it. No distortion of lower symmetry was looked for, except any that an order of spins or orbitals brings, so the crystal may be unstable against one.", "The hull is built from a list of measured and predicted phases of these elements, in the same method. Most of those were relaxed by a learned potential and then loosely by DFT, which in a few left the potential's cell as it was.", "In our tests the cohesive energies of 22 transition metals missed by 0.4 eV per atom on average, and a compound carries its elements' errors in proportion.", "A label such as S1 counts that element's sites, in the structure's order.", "The formation energy is relative to hcp Mg, bcc Nb and orthorhombic S₈.", "Our list of phases has no other structure of this formula, so none was compared."], "caution": "Some of these results are doubtful; see the notes after them.", "structure": {"cell": {"a": 5.802, "b": 12.895, "c": 3.386}, "sites": [["Mg", "2a", 0, 0, 0], ["Nb", "4g", 0.0077, 0.2519, 0], ["S", "4g", 0.3273, 0.8714, 0], ["S", "4g", 0.3261, 0.6275, 0]], "relaxed_in": "r²SCAN", "before_relaxation": {"source": "a guess, made by putting other elements into another crystal's structure, and relaxing or resizing it with learned potentials", "space_group": "Pnnm", "cell": {"a": 5.808, "b": 12.882, "c": 3.402}, "sites": [["Mg", "2a", 0, 0, 0], ["Nb", "4g", 0.0056, 0.2524, 0], ["S", "4g", 0.3281, 0.8715, 0], ["S", "4g", 0.3295, 0.6276, 0]]}}, "values": {"formation_energy_eV_per_atom": -1.446, "energy_above_hull_meV_per_atom": 0, "cohesive_energy_eV_per_atom": 5.22, "band_gap_eV": 0.62, "gap_is_direct": false, "least_direct_gap_eV": 1.13, "density_g_per_cm3": 4.44, "volume_Å3_per_atom": 18.1, "magnetic_order": "none", "dimensions_of_bonding": 3, "is_polar": false, "nearest_neighbours_Å": {"Nb–S": 2.48, "Mg–S": 2.52}, "neighbours": {"Mg": "6 S (2 at 2.52 and 4 at 2.57 Å) [MgS₆ octahedron, angles 83 to 97°]", "Nb": "6 S (3 at 2.48, 1 at 2.51 and 2 at 2.52 Å), 1 Mg at 3.25 Å and 6 Nb (4 at 3.36 and 2 at 3.39 Å) [NbS₆ trigonal prism]", "S1": "3 Nb (2 at 2.48 and 1 at 2.51 Å) and 1 Mg at 2.52 Å", "S2": "3 Nb (1 at 2.48 and 2 at 2.52 Å) and 2 Mg at 2.57 Å"}, "shortest_distances_of_other_pairs_Å": {"Mg–Mg": 3.39}, "lowest_mixture_of_other_formulas": [{"formula": "Nb2S3", "space_group": "P6_322", "share_of_atoms": 0.714, "formation_energy_eV_per_atom": -1.341, "structure_is_from": "our own calculations"}, {"formula": "MgS", "space_group": "Fm-3m", "share_of_atoms": 0.286, "formation_energy_eV_per_atom": -1.677, "structure_is_from": "the Materials Project"}], "energy_above_that_mixture_meV_per_atom": -8}, "notes_on_the_results": {"notes": ["With a gap as narrow as this crystal's, r²SCAN can put the wrong valley lowest, as it does in Ge.", "Through its 6 S, Mg shares faces with 2 Nb, edges with 2 Mg, and corners with 12 Nb. Through its 6 S, Nb shares a face with 1 Mg, edges with 6 Nb, and corners with 6 Mg.", "The relaxed crystal is itself among the listed phases, one built by analogy with a form of CsNb₂S₄.", "No moments survive from a start with parallel spins.", "The band gap is indirect, from Γ to a point near k = (0.5, 0, 0.15). The least direct gap lies at a point near k = (0, 0, 0.33). Here k is in the reciprocal axes of the conventional cell.", "At its size, the gap in r²SCAN is typically 20 to 40% too narrow, by our tests, and can be under half the real one."]}, "run_times": {"relaxation_and_ground_state": ["The learned potential PET-MAD, first guess at the structure, which DFT may not use (14 atoms): 12 s on 4 vCPUs (AMD EPYC).", "r²SCAN single point, 3 runs (14 atoms): from 15 s (32 k-points, spin-polarised) to 18 s (160 k-points) on 4 vCPUs (AMD EPYC), summing to 51 s.", "r²SCAN relaxation (14 atoms, 80 k-points, 6 steps): 10 s on 16 vCPUs (AMD EPYC).", "r²SCAN single point with band energies (14 atoms, 100 k-points, bands at 113 k-points): 9 s on 16 vCPUs (AMD EPYC).", "r²SCAN single point with band energies (14 atoms, 100 k-points, bands at 19 k-points): 14 s on 4 vCPUs (AMD EPYC).", "Together these used 10 vCPU-minutes."]}}